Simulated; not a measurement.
{"formula": "Y6BiSb2Se3", "space_group": "C2/m", "property": "Bader charges", "method": {"name": "r²SCAN+rVV10, with Bader's analysis of the density", "program": "our DFT code", "known_error": "In our tests on over 100 crystals, our DFT code's and VASP's mean charges of an element differed by 0.01 e in the median, and by about 0.3 e at most, in perchlorates, where our DFT code's match a calculation with all the electrons."}, "notes": ["A Bader charge is not an oxidation state: in a salt it's usually smaller, and in an alloy it also counts how the atoms share the space.", "Our own script averages the atoms' charges, and gives any maximum of the density on a bond between two like atoms of a non-metal or metalloid to those atoms.", "Electrons between the atoms, as in an electride, count as an atom's unless the density has a maximum there.", "The values leave out spin–orbit coupling."], "values": {"mean_charges_e": {"Y": 1.71, "Bi": -1.72, "Sb": -1.84, "Se": -1.62}, "mean_basin_volumes_Å3": {"Y": 16.6, "Bi": 41.3, "Sb": 40.4, "Se": 33.3}}, "structure": {"cell": {"a": 18.425, "b": 4.237, "c": 8.453, "beta": 102.98}, "sites": [["Y", "4i", 0.1648, 0, 0.5888], ["Y", "4i", 0.1713, 0, 0.0789], ["Y", "4i", 0.4978, 0, 0.2617], ["Bi", "2a", 0, 0, 0], ["Sb", "4i", 0.3334, 0, 0.667], ["Se", "2c", 0, 0, 0.5], ["Se", "4i", 0.3341, 0, 0.1672]], "relaxed_in": "r²SCAN+rVV10", "starting_structure": "a calculated one from the Alexandria database"}, "ground_state": {"method": "r²SCAN+rVV10", "program": "our DFT code", "energy_above_hull_meV_per_atom": 13, "magnetic_order": "none"}, "run_times": {"this_property": ["Our DFT code, r²SCAN+rVV10 single point with Bader charges (12 atoms, 288 k-points): 20 s on 16 vCPUs (AMD EPYC)."]}}